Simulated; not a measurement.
{"formula": "V10Ge6C", "space_group": "P-31m", "property": "magnetic moments under pressure", "method": {"name": "r²SCAN, from cells of slightly less and more volume with the shape and atoms relaxed, at 0 K", "program": "dft", "known_error": "In our tests of r²SCAN on three strongly magnetic metals, the net moment's fall with pressure was within 12% of the measured one in two of them, but three times too small in YFe₂, and in 29 crystals whose d ln m/d ln V was 1 or more, another meta-GGA found no magnetic order in half, and typically differed by a factor of two in the rest."}, "caution": "Some of these results are doubtful; see the notes after them.", "values": {"log_moment_slope_with_log_volume": null, "hydrostatic_bulk_modulus_GPa": 171}, "structure": {"cell": {"a": 7.247, "c": 4.892}, "sites": [["V", "2c", "1/3", "2/3", 0], ["V", "2d", "1/3", "2/3", 0.5], ["V", "6k", 0.2337, 0, 0.2437], ["Ge", "6k", 0.3984, 0, 0.745], ["C", "1a", 0, 0, 0]], "relaxed_in": "r²SCAN", "starting_structure": "a guess, made by putting other elements into another crystal's structure, and relaxing or resizing it with learned potentials"}, "ground_state": {"method": "r²SCAN", "program": "dft", "energy_above_hull_meV_per_atom": 0, "magnetic_order": "ferrimagnetic", "kind_of_order_is_decided_in_this_method": false}, "notes_on_the_results": {"notes": ["With 2% less and more volume (steps of 0.02 in ln V), and the shape and atoms relaxed, in the same magnetic order, the pressure changes by +3.62 and −3.22 GPa, which is a bulk modulus of 171 GPa. Each 1% of volume changes a by 0.32% and c by 0.36%.", "The integral of the spin density's size, which is 0.23 μB per atom, changes by −78.47% when squeezed and by +42.12% when stretched. Those make no single slope, as where the spin state changes. The squeezed side alone gives a d ln m/d ln V of 39.23 and the stretched side 21.06, and neither counts as a result.", "The remaining notes are on the crystal's structure and ground state.", "The magnetic order is undecided, since the lowest states are too close to rank with confidence. DFT often gives a metal weak moments that the real one lacks, so this one's may not be real."]}, "run_times": {"this_property": ["r²SCAN relaxation in a fixed cell, 9 runs (17 atoms, 490 k-points, spin-polarised, 3 steps): 30 s to 3.8 min each on 16 vCPUs, summing to 13 min."]}}